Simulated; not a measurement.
{"formula": "BaCaMgAsP", "space_group": "Cmc2_1", "property": "Pockels effect", "method": {"name": "r²SCAN perturbation theory for χ⁽²⁾, the Raman tensors and the Born charges, and r²SCAN+rVV10 finite displacements for the vibrations at Γ, in a clamped cell at 0 K and at low optical frequency", "program": "The DFT code, with our own scripts for combining those by Veithen, Gonze and Ghosez's formula", "known_error": "In our tests on three crystals whose gaps in r²SCAN are under 1.5 eV, CdSe's r was 0.9 times the measured one, GaAs's 1.4 times, and CuCl's had the wrong sign."}, "notes": ["r is in Voigt's notation, with x, y and z along a, b and c. Symmetry gives the entries that aren't listed, and all change sign in the inverted crystal.", "Each largest value is over all polarisations of the light and directions of the field. The field's sense, which isn't given, is the one that makes r positive, and its parts' signs follow that.", "A field E changes the refractive index n by −n³rE/2."], "caution": "The crystal's structure or ground state is in some doubt; see the notes after the results.", "values": {"largest_r_pm_per_V": 4.71, "largest_n3r_pm_per_V": 102, "largest_n3r_over_the_permittivity_along_the_field_pm_per_V": 5.88, "of_the_largest_r": {"light_polarised": "along c", "field": "along c", "electrons_part_pm_per_V": 2.81, "ions_part_pm_per_V": 1.91, "clamped_permittivity_along_the_field": 17.3, "vibrations_that_give_most": [{"frequency_cm-1": 181, "part_pm_per_V": 0.99, "kinetic_energy": "70% on Ca and 26% on As"}, {"frequency_cm-1": 219, "part_pm_per_V": 0.49, "kinetic_energy": "81% on Mg and 12% on As"}, {"frequency_cm-1": 170, "part_pm_per_V": 0.42, "kinetic_energy": "55% on P, 21% on Ca and 18% on As"}]}, "r_pm_per_V": {"r33": 4.71, "r13": -1.19, "r42": -1.08, "r23": -0.89, "r51": -0.18}, "electrons_parts_pm_per_V": {"r33": 2.81, "r13": 0.28, "r42": 0.03, "r23": 0.03, "r51": 0.28}, "ions_parts_pm_per_V": {"r33": 1.91, "r13": -1.47, "r42": -1.11, "r23": -0.92, "r51": -0.46}, "refractive_indices_for_light_polarised": {"along a": 2.783, "along b": 2.801, "along c": 2.783}}, "structure": {"cell": {"a": 4.394, "b": 17.381, "c": 7.118}, "sites": [["Ba", "4a", 0, 0.2018, 0], ["Ca", "4a", 0, 0.0287, 0.309], ["Mg", "4a", 0, 0.4066, 0.1412], ["As", "4a", 0, 0.4443, 0.5171], ["P", "4a", 0, 0.1613, 0.5511]], "relaxed_in": "r²SCAN+rVV10", "starting_structure": "a calculated one from the Open Quantum Materials Database"}, "ground_state": {"method": "r²SCAN+rVV10", "program": "dft", "energy_above_hull_meV_per_atom": 4, "magnetic_order": "none"}, "notes_on_the_results": {"notes": ["The electrons' response keeps r²SCAN's own gap, which is about 1.1 eV on its k-mesh, though a mesh can miss the band edges. The cell is clamped, as above its acoustic resonances, so the part that a piezoelectric strain adds is left out.", "The product n³r is largest for about the same light and field as r.", "The ratio of n³r to the clamped permittivity along the field is largest for about the same light and field as r.", "The remaining notes are on the crystal's structure and ground state.", "At its size, the gap in r²SCAN+rVV10 is typically 20 to 40% too narrow, by our tests, and can be under half the real one."]}, "run_times": {"this_property": ["r²SCAN DFPT Raman tensors and χ⁽²⁾ with their ground state (10 atoms, 48 k-points, 384-point k-mesh for the density and further k-points of its own for the field's response): 11 min on 16 vCPUs (Intel Xeon).", "r²SCAN+rVV10 finite-difference Γ-point phonons with their ground state (10 atoms, 120 k-points): 4.5 min on 16 vCPUs (Intel Xeon).", "r²SCAN DFPT permittivity and Born charges with their ground state (10 atoms, 120 k-points, further k-points of its own for the field's response): 30 s on 16 vCPUs (AMD EPYC).", "Together these used 4.2 vCPU-hours."]}}